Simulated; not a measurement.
{"material": "amorphous In₆₅Zn₃₅ oxide", "family": "amorphous oxide semiconductors", "design": {"base": "Zn", "second": "In", "second_percent": 65, "third": null, "third_percent": 0, "fourth": null, "fourth_percent": 0}, "nominal_atomic_percent": {"In": 27.96, "O": 56.99, "Zn": 15.05}, "method": "One cell of this glass, which learned potentials quenched from the melt and DFT then relaxed. One cell's values scatter about the glass's. Springs kept the hot anions from pairing. So fast a quench leaves more disorder than a real glass has, and the composition may really crystallise or unmix. VASP then calculated the cells in r²SCAN+rVV10 at one k-point, without spin. A learned potential proposes how the ions follow a strain or a field, and directions in which it slides are pinned. That can leave one cell's modulus a fifth too high. The moduli are Voigt's averages, an upper bound. Neighbours are counted within 1.32 times the cation's usual distance to its three nearest anions, and their means are over the cations. The mean bond length averages each kind of bond's median. The formation energy is from the elements' crystals and molecules, with no correction. The electrons' responses are plain r²SCAN's. The spectrum is of independent electrons on a finer mesh, with the empty bands raised by HSE06's shift. Tauc's line is fitted where α is 30,000 to 200,000 per cm, and no gap is given where it ends well below the cells' lowest transitions. The index is at 633 nm, from ε∞ in a finite field, with that spectrum's dispersion.", "check_against_measurements": {"summary": "Against measurements on dense films and bulk glasses of oxides and oxynitrides, this method's mean error, and its root-mean-square error in a change, were: density 1% low and 5% (45 cases); Young's modulus 18% low and 21% (29 cases); index 1% high and 3% (34 cases); dielectric constant κ 3% low and 37% (76 cases); Tauc gap 13% low and 23% (31 cases, and 1 with no value). Over amorphous materials of all sorts, they were 1% high and 2% for 50 bond lengths, and 1% high and 13% for 53 coordination numbers. No formation energy or thermal conductivity was compared.", "properties": {"density": {"bar": "met", "least_change_taken_as_resolved": "12%"}, "Young's modulus": {"bar": "missed, with an error in a change of 21% (23% among films), against a bar of 11% and 64% for predicting no change", "least_change_taken_as_resolved": "26%"}, "refractive index": {"bar": "missed, with an error in a change of 4.1% among films, against a bar of 3.5% and 19% for predicting no change", "least_change_taken_as_resolved": "7%"}, "dielectric constant κ": {"bar": "missed, with an error in a change of 37% (45% among films), against a bar of 15% and 90% for predicting no change", "least_change_taken_as_resolved": "57%"}, "mean bond length": {"bar": "missed, with an error in a change of 2.7% among films, against a bar of 2% and 22% for predicting no change", "least_change_taken_as_resolved": "4%"}, "mean coordination number": {"bar": "missed, with an error in a change of 13% (15% among films), against a bar of 10% and 69% for predicting no change", "least_change_taken_as_resolved": "17%"}}}, "atoms_in_the_cell": {"In": 28, "O": 57, "Zn": 15}, "density_g_per_cm3": 6.439, "youngs_modulus_gpa": 77.584, "mean_coordination": 4.953, "mean_bond_length_angstrom": 2.102, "formation_energy_ev_per_atom": -1.671, "bulk_modulus_gpa": 81.982, "shear_modulus_gpa": 28.9, "failures": [], "structure_from_the_learned_potential": {"cubic_cell_side_angstrom": 10.978, "positions_angstrom": {"In": [[5.611, 1.957, 8.279], [10.255, 1.325, 0.852], [0.086, 0.957, 4.889], [7.485, 3.265, 3.972], [5.681, 3.75, 0.768], [1.741, 5.553, 5.42], [6.765, 4.925, 6.766], [7.179, 7.147, 9.689], [7.541, 8.059, 6.517], [0.406, 6.986, 1.811], [7.425, 9.271, 1.07], [1.58, 10.155, 0.391], [3.408, 4.477, 8.657], [4.903, 9.364, 9.245], [9.755, 5.935, 4.585], [10.649, 0.657, 8.722], [0.485, 9.044, 6.943], [8.306, 3.777, 9.701], [3.802, 2.658, 5.238], [3.891, 7.544, 6.511], [7.743, 5.971, 1.686], [5.404, 5.68, 4.096], [8.581, 0.277, 3.118], [10.053, 5.91, 8.038], [2.172, 8.881, 4.037], [3.126, 5.335, 1.51], [4.152, 8.697, 1.407], [0.3, 4.005, 10.684]], "O": [[1.309, 5.506, 0.673], [2.609, 3.84, 6.498], [2.895, 7.274, 2.196], [6.096, 0.119, 9.439], [9.485, 7.741, 5.735], [9.492, 9.931, 8.227], [8.145, 9.184, 3.038], [5.795, 8.287, 10.928], [1.23, 10.276, 5.394], [7.511, 1.287, 7.299], [5.678, 3.742, 5.108], [1.763, 7.641, 5.939], [8.134, 0.363, 1.002], [3.314, 6.633, 8.492], [10.86, 5.037, 6.353], [3.789, 4.141, 10.805], [5.91, 6.77, 6.076], [4.414, 1.135, 6.626], [3.642, 6.014, 5.018], [7.829, 5.196, 4.832], [8.625, 8.02, 10.927], [10.434, 3.286, 1.475], [3.866, 1.037, 3.966], [1.768, 1.346, 0.801], [9.478, 6.422, 2.531], [5.664, 9.931, 2.151], [6.947, 5.389, 10.791], [6.901, 1.225, 3.896], [6.552, 9.633, 5.515], [6.751, 8.751, 8.348], [7.366, 3.923, 2.036], [4.176, 8.856, 4.62], [10.666, 10.645, 10.642], [10.596, 0.52, 2.748], [6.681, 2.676, 10.125], [9.726, 5.243, 9.982], [0.174, 7.642, 8.497], [6.217, 7.046, 2.742], [0.771, 8.178, 0.083], [9.294, 10.727, 5.109], [3.587, 1.858, 9.036], [10.809, 1.796, 6.93], [9.444, 2.668, 4.566], [0.326, 8.287, 3.379], [2.584, 10.069, 2.251], [3.95, 9.489, 7.42], [1.368, 10.506, 8.318], [8.019, 6.466, 7.898], [5.358, 4.052, 8.018], [8.452, 3.949, 7.621], [4.598, 4.44, 2.534], [1.33, 4.15, 8.909], [0.624, 5.292, 3.682], [3.233, 9.174, 10.486], [1.499, 2.327, 4.07], [9.957, 2.308, 9.888], [4.981, 1.71, 1.071]], "Zn": [[2.975, 0.386, 7.84], [5.286, 0.784, 2.761], [6.542, 0.997, 0.134], [6.168, 8.778, 3.773], [3.335, 2.05, 10.91], [2.305, 1.059, 2.736], [1.952, 7.495, 9.591], [4.599, 10.439, 5.65], [7.694, 10.549, 8.415], [9.74, 8.958, 4.188], [7.464, 0.313, 5.668], [10.15, 8.76, 9.922], [9.014, 2.51, 6.536], [0.102, 3.433, 3.26], [0.86, 3.361, 7.226]]}}, "structure_relaxed_by_dft": {"cubic_cell_side_angstrom": 10.962, "positions_angstrom": {"In": [[5.593, 1.964, 8.272], [10.26, 1.311, 0.836], [0.09, 0.963, 4.872], [7.491, 3.272, 3.96], [5.665, 3.753, 0.769], [1.755, 5.53, 5.423], [6.769, 4.93, 6.768], [7.148, 7.124, 9.658], [7.56, 8.069, 6.512], [0.391, 6.961, 1.813], [7.411, 9.251, 1.065], [1.563, 10.117, 0.407], [3.397, 4.472, 8.648], [4.874, 9.337, 9.219], [9.756, 5.93, 4.597], [10.614, 0.625, 8.692], [0.453, 9.002, 6.902], [8.287, 3.756, 9.698], [3.814, 2.669, 5.226], [3.897, 7.539, 6.49], [7.745, 5.984, 1.649], [5.424, 5.677, 4.091], [8.569, 0.282, 3.1], [10.072, 5.871, 8.059], [2.176, 8.853, 4.02], [3.107, 5.312, 1.551], [4.158, 8.665, 1.403], [0.297, 3.992, 10.67]], "O": [[1.293, 5.455, 0.723], [2.614, 3.825, 6.505], [2.894, 7.26, 2.209], [6.046, 0.12, 9.43], [9.513, 7.756, 5.74], [9.446, 9.888, 8.203], [8.135, 9.171, 3.026], [5.777, 8.27, 10.905], [1.213, 10.25, 5.364], [7.497, 1.298, 7.297], [5.697, 3.731, 5.113], [1.767, 7.619, 5.921], [8.125, 0.356, 0.985], [3.341, 6.635, 8.479], [10.846, 5.03, 6.339], [3.767, 4.152, 10.801], [5.923, 6.779, 6.067], [4.413, 1.153, 6.627], [3.657, 5.986, 5.011], [7.826, 5.204, 4.833], [8.597, 7.966, 10.925], [10.396, 3.27, 1.471], [3.868, 1.014, 3.99], [1.744, 1.336, 0.797], [9.46, 6.403, 2.548], [5.66, 9.922, 2.138], [6.908, 5.376, 10.765], [6.899, 1.239, 3.878], [6.543, 9.626, 5.512], [6.722, 8.732, 8.332], [7.355, 3.937, 2.029], [4.18, 8.835, 4.606], [10.643, 10.604, 10.616], [10.592, 0.505, 2.734], [6.661, 2.66, 10.118], [9.691, 5.233, 10.008], [0.186, 7.621, 8.488], [6.202, 7.044, 2.712], [0.765, 8.143, 0.096], [9.279, 10.728, 5.093], [3.551, 1.899, 9.015], [10.798, 1.781, 6.914], [9.445, 2.68, 4.559], [0.327, 8.3, 3.344], [2.597, 10.052, 2.243], [3.933, 9.486, 7.391], [1.348, 10.471, 8.275], [8.043, 6.47, 7.882], [5.356, 4.062, 8.016], [8.456, 3.951, 7.623], [4.589, 4.411, 2.559], [1.289, 4.222, 8.879], [0.649, 5.3, 3.671], [3.213, 9.158, 10.464], [1.513, 2.335, 4.062], [9.957, 2.299, 9.854], [4.955, 1.718, 1.083]], "Zn": [[2.954, 0.393, 7.821], [5.275, 0.778, 2.766], [6.513, 0.986, 0.148], [6.151, 8.77, 3.772], [3.317, 2.05, 10.899], [2.309, 1.048, 2.739], [1.959, 7.512, 9.56], [4.584, 10.443, 5.631], [7.654, 10.539, 8.412], [9.73, 8.958, 4.166], [7.447, 0.326, 5.659], [10.126, 8.715, 9.917], [9.007, 2.517, 6.526], [0.131, 3.453, 3.231], [0.857, 3.345, 7.218]]}}, "run_times": ["melt and quench on the learned potential PET-MAD-S 1.6 (with VASP's single points, to correct its pressure), 6 runs (100 atoms): 2,200 to 4,338 s each on 16 vCPUs (AMD EPYC, Intel Xeon).", "r²SCAN+rVV10 relaxation in VASP, 6 runs (100 atoms): 982 to 3,265 s each on 16 vCPUs (AMD EPYC).", "r²SCAN response to a field in VASP, 4 runs (100 atoms): 1,736 to 3,561 s each on 16 vCPUs (AMD EPYC, Intel Xeon).", "r²SCAN+rVV10 force constants in VASP, 4 runs (100 atoms): 1,968 to 4,486 s each on 16 vCPUs (AMD EPYC, Intel Xeon).", "r²SCAN+rVV10 elastic constants in VASP, 6 runs (100 atoms): 2,785 to 10,595 s each on 16 vCPUs (AMD EPYC).", "HSE06 levels in VASP, 4 runs (100 atoms): 275 to 428 s each on 16 vCPUs (AMD EPYC, Intel Xeon).", "r²SCAN optical spectrum in VASP, 4 runs (100 atoms): 1,401 to 2,256 s each on 16 vCPUs (AMD EPYC)."]}